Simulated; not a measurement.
{"step": "H in the N vacancy → the vacancy + H on a nearby anion, in a cell of charge +2", "site": "a vacancy of N", "place": "6.2 Å into the GaN from interface 2, the N face, (000-1), of GaN against Al₀.₂₅Ga₀.₇₅N", "stack": "Al₀.₂₅Ga₀.₇₅N on GaN(0001)", "series": ["the reactions of one N vacancy (at N69, a vacancy of N) in a stack of Al₀.₂₅Ga₀.₇₅N on GaN(0001), by the reagent", "the step H in the N vacancy → the vacancy + H on a nearby anion, in a cell of charge +2, at the N vacancy of GaN in a stack of Al₀.₂₅Ga₀.₇₅N on GaN(0001), by its depth at interface 1, the Ga face, (0001), of GaN under Al₀.₂₅Ga₀.₇₅N"], "model": "The clean cell has 320 atoms and is 12.7 × 11.0 Å in the plane. It repeats 13 Å of GaN and 13 Å of Al₀.₂₅Ga₀.₇₅N, with no vacuum. The cell is a coherent (0001) superlattice of 13 Å of GaN and 13 Å of Al₀.₂₅Ga₀.₇₅N, with GaN's r²SCAN lattice constant in the plane (a = 3.184 Å). The Al₀.₂₅Ga₀.₇₅N is stretched by 0.7%. An alloy is ordered, so that each site's four neighbours have their sublattice's mean composition, and its band edges differ somewhat from a random one's. The stack has no carriers to screen its interfaces' polarisation charges, so each layer has a field, and there is no electron gas. It was built from the ideal lattices, and r²SCAN relaxed its atoms and its period.", "method": "Plane-wave PAW DFT in our DFT code, with waves that fade out about a cutoff of 510 eV and end at 561, the one k-point (¼, ¼, ¼) and 0.01 eV of Gaussian smearing. A model of springs sketched routes for this step, with its possible partners and the sides from which they meet. A learned potential followed those, and proposed 4 routes. The meta-GGA r²SCAN took a single point at each one's top, and relaxed the ends of each, with all atoms free in a fixed lattice. It ran a climbing-image nudged elastic band of five inner images on 3 of them, and the one with about the lowest top is given, with a preference for the named bonds and for low ends. The screened hybrid HSE06 then relaxed that route's ends and band again. The values in the double range-separated hybrid HISS are single points on HSE06's structures. A charge's periodic images are removed by this study's own solution of Komsa and Pasquarello's model for layered dielectrics. A band edge is the bulk's in the same functional, lined up by the potential in its layer. Every functional's start, top and end were solved with a search for lower electronic states. This is one step at one site of one model, and another mechanism can be lower. The energies have no vibrations, tunnelling or temperature.", "known_errors": "Against 10 measured activation energies of H₂'s reaction with dangling bonds and of the H's loss, with zero-point terms, HSE06 was 0.35 eV off on average (16% of their size). That missed our marks, but beat predicting no change between like cases. The others' mean misses were: HISS 0.36 eV (17%), r²SCAN 0.39 eV (18%). At the Si and Ge of a channel, its barriers counted from H₂ in the gas were on average 0.33 eV too low (21%), and its energies to free an H atom 0.48 eV too high (18%). Some of the measured barriers count from H₂ dissolved in the oxide, which could move that first error by 0.1 eV (6%) either way. Those are all in Si, SiGe, SiC or SiO₂, and no other material's, passivant's or step's energy was checked. In 162 cases drawn at random, a wider search from another seed found a top over 0.1 eV lower in r²SCAN for 11, by up to 1.05 eV (65% of its barrier). In 124 cases, VASP's r²SCAN barrier on the same structures differed by 0.01 eV on average (0.9%).", "notes": ["In r²SCAN another route's end, with the products placed otherwise, lies 0.56 eV under this one's, so the barrier from there is that much higher."], "conventions": "The reaction energy is the end's less the start's. Each is this route's own local minimum, with the reactants or the products side by side, and their lowest form can lie well under it. Atoms keep their numbers in the clean stack, but for added ones and the site's own H, which follow those, and z runs across the layers. Each near atom is given in one periodic image, so a bond may cross the cell's edge. An IAO charge is an atom's charge in our DFT code's intrinsic atomic orbitals. This thin cell's gap is wider than the bulk's, so it can hold a carrier on atoms that it would leave in a thick layer.", "bonds_in_HSE06": {"formed": ["N33–H321"]}, "barrier_eV": {"HSE06": 2.4, "HISS": 2.67, "r²SCAN": 2.3}, "reverse_barrier_eV": {"HSE06": 0.91, "HISS": 0.99, "r²SCAN": 0.77}, "reaction_energy_eV": {"HSE06": 1.48, "HISS": 1.68, "r²SCAN": 1.53}, "agreement_of_the_functionals": {"spread_of_the_barrier": "0.37 eV, or 15% of HSE06's barrier", "all_give_the_reaction_energy_one_sign": true}, "paths": {"HSE06": {"distance_along_it_angstrom": [0.0, 0.5, 0.9, 1.49, 1.95, 2.5, 3.1], "uncorrected_energy_eV": [0.0, 0.1, 0.4, 1.46, 2.4, 1.55, 1.48], "lengths_angstrom": {"N33–H321": [3.35, 2.93, 2.58, 2.01, 1.47, 1.04, 1.03], "Ga53–H321": [2.55, 2.11, 1.9, 1.78, 1.76, 1.96, 2.22]}}, "r²SCAN": {"distance_along_it_angstrom": [0.0, 0.61, 1.34, 1.97, 2.33, 2.74, 3.16], "uncorrected_energy_eV": [0.0, 0.13, 1.04, 2.31, 1.73, 1.54, 1.52], "lengths_angstrom": {"N33–H321": [3.35, 2.84, 2.18, 1.47, 1.07, 1.03, 1.03], "Ga53–H321": [2.53, 2.0, 1.78, 1.74, 1.85, 2.03, 2.24]}}}, "hydrogen's_vibrations_in_r²SCAN": {"moving_atoms_with_all_others_held": ["H321"], "harmonic_modes_per_cm": {"start": [666, 680, 748], "top": ["1332i", 761, 1483], "end": [702, 921, 3156]}, "zero_point_energy_to_add_eV": {"barrier": {"H": 0.009, "D": 0.007}, "reverse_barrier": {"H": -0.157, "D": -0.111}, "reaction_energy": {"H": 0.166, "D": 0.118}}}, "rates": {"about": "Estimates as (kT/h) exp(−barrier/kT), with any zero-point term above, and with no entropy or tunnelling. They are for atoms that already lie as at that end, so the supply of a reactant isn't in them. A barrier under 0.15 eV has none, nor has a path with no top between its ends, or an end that is held or that lies over a dip. The isotope ratio is from the harmonic partition functions of the modes above. An error of 0.1 eV is a factor of 18 at 125 °C, and of 6 at 400 °C.", "forward at 125 °C": {"log10_per_second": {"HSE06": -17.6, "HISS": -21.0, "r²SCAN": -16.3}, "spread_in_decades": 4.7, "rate_over_that_with_D_for_every_moving_H": 1.1}, "forward at 400 °C": {"log10_per_second": {"HSE06": -4.9, "HISS": -6.9, "r²SCAN": -4.1}, "spread_in_decades": 2.8, "rate_over_that_with_D_for_every_moving_H": 1.3}, "reverse at 125 °C": {"log10_per_second": {"HSE06": 3.4, "HISS": 2.4, "r²SCAN": 5.2}, "spread_in_decades": 2.8, "rate_over_that_with_D_for_every_moving_H": 4.0}, "reverse at 400 °C": {"log10_per_second": {"HSE06": 7.5, "HISS": 6.9, "r²SCAN": 8.6}, "spread_in_decades": 1.7, "rate_over_that_with_D_for_every_moving_H": 2.4}}, "electrons_in_HSE06": {"gap of GaN, eV": 3.21, "start": {"iao_charges": {"H321": -0.17, "Ga89": 0.82, "Ga96": 0.82, "Ga81": 0.83, "Ga53": 0.88, "N33": -0.85}, "localised orbitals over the valence edge of GaN": [{"eV": 3.24, "spin": "both", "filling": 0.0, "largest_shares": {"H321": 0.12, "Ga81": 0.1, "Ga96": 0.07, "N73": 0.04}}]}, "top": {"iao_charges": {"H321": 0.14, "Ga89": 0.78, "Ga96": 0.78, "Ga81": 0.62, "Ga53": 0.79, "N33": -0.82}, "localised orbitals over the valence edge of GaN": [{"eV": -0.35, "spin": "both", "filling": 1.0, "largest_shares": {"H321": 0.15, "N33": 0.13, "Ga81": 0.08, "Ga89": 0.06}}, {"eV": 2.37, "spin": "both", "filling": 0.0, "largest_shares": {"H321": 0.16, "Ga96": 0.14, "Ga89": 0.14, "N33": 0.11}}]}, "end": {"iao_charges": {"H321": 0.29, "Ga89": 0.7, "Ga96": 0.7, "Ga81": 0.68, "Ga53": 0.71, "N33": -0.83}, "localised orbitals over the valence edge of GaN": [{"eV": -0.49, "spin": "both", "filling": 1.0, "largest_shares": {"Ga53": 0.1, "Ga96": 0.1, "Ga89": 0.09, "Ga81": 0.09}}, {"eV": 3.11, "spin": "both", "filling": 0.0, "largest_shares": {"Ga81": 0.21, "Ga53": 0.14, "N97": 0.05, "Ga96": 0.04}}]}}, "ends_in_HSE06": {"start": [{"atom": "H321", "bonds_angstrom": {}}, {"atom": "Ga89", "bonds_angstrom": {"N78": 1.893, "N65": 1.894, "N105": 1.896}, "bond_angles_degrees": [114.3, 114.5, 114.5]}, {"atom": "Ga96", "bonds_angstrom": {"N75": 1.894, "N68": 1.894, "N112": 1.896}, "bond_angles_degrees": [114.3, 114.3, 114.4]}, {"atom": "Ga81", "bonds_angstrom": {"N77": 1.893, "N73": 1.894, "N97": 1.897}, "bond_angles_degrees": [114.5, 114.6, 114.6]}, {"atom": "Ga53", "bonds_angstrom": {"N33": 1.872, "N41": 1.873, "N48": 1.873}, "bond_angles_degrees": [118.3, 118.3, 118.6]}, {"atom": "N33", "bonds_angstrom": {"Ga53": 1.872, "Ga57": 1.948, "Ga61": 1.949, "Ga17": 2.01}, "bond_angles_degrees": [97.7, 108.1, 108.2, 111.3, 115.1, 115.2]}], "end": [{"atom": "H321", "bonds_angstrom": {"N33": 1.026}}, {"atom": "Ga89", "bonds_angstrom": {"N78": 1.924, "N65": 1.927, "N105": 1.927}, "bond_angles_degrees": [110.4, 110.8, 111.2]}, {"atom": "Ga96", "bonds_angstrom": {"N75": 1.925, "N112": 1.927, "N68": 1.928}, "bond_angles_degrees": [110.3, 110.7, 111.0]}, {"atom": "Ga81", "bonds_angstrom": {"N97": 1.896, "N73": 1.945, "N77": 1.945}, "bond_angles_degrees": [109.1, 112.9, 113.0]}, {"atom": "Ga53", "bonds_angstrom": {"N41": 1.898, "N48": 1.9, "N33": 1.98}, "bond_angles_degrees": [109.8, 109.8, 115.3]}, {"atom": "N33", "bonds_angstrom": {"H321": 1.026, "Ga53": 1.98, "Ga17": 2.207}, "bond_angles_degrees": [89.2, 105.5, 165.3]}]}, "near_atoms_in_HSE06_angstrom": {"start": {"H321": [1.04, 0.61, 1.31], "N33": [-0.57, -0.33, -1.47], "Ga53": [1.04, 0.6, -1.24], "Ga81": [-0.71, -0.41, 1.83], "Ga57": [-0.56, -2.18, -0.85], "Ga61": [-2.16, 0.61, -0.86], "N73": [-0.54, -2.15, 1.11], "N77": [-2.14, 0.61, 1.11], "N41": [2.65, -0.33, -1.48], "N48": [1.04, 2.46, -1.48], "Ga89": [2.78, -0.4, 1.83], "Ga96": [1.04, 2.61, 1.83], "Ga17": [-0.59, -0.34, -3.48], "N65": [2.62, -2.15, 1.11], "N68": [-0.55, 3.34, 1.11], "N97": [-0.55, -0.32, 3.72], "N42": [-3.74, -0.32, -1.48], "N46": [-2.15, -3.07, -1.48], "N5": [1.03, 0.6, -4.02], "N75": [2.63, 3.34, 1.11], "Ga59": [2.65, 3.36, -0.86], "Ga62": [4.24, 0.61, -0.86], "Ga32": [1.03, 2.48, -3.5], "Ga25": [2.66, -0.34, -3.5], "Ga117": [1.04, 0.6, 4.37], "N105": [2.63, -0.32, 3.72], "N112": [1.04, 2.43, 3.72]}, "top, those over 0.1 Å from the start": {"H321": [0.0, 0.0, 0.0], "N33": [-0.53, -0.3, -1.34], "Ga53": [1.17, 0.67, -1.13], "Ga81": [-0.62, -0.35, 1.78]}, "end, those over 0.1 Å from the start": {"H321": [-0.73, -0.41, -0.34], "N33": [-0.52, -0.3, -1.33], "Ga53": [1.14, 0.66, -0.85], "Ga81": [-0.59, -0.34, 1.83], "Ga57": [-0.53, -2.33, -0.86], "Ga61": [-2.29, 0.71, -0.86], "Ga89": [2.67, -0.33, 1.77], "Ga96": [1.05, 2.47, 1.77]}}, "other_routes_in_r²SCAN": ["Its top lies 0.01 eV over the given one's.", "Its top lies 0.01 eV over the given one's."], "run_times": ["r²SCAN relaxation in our DFT code (320 atoms): 90 s on 16 vCPUs (AMD EPYC).", "r²SCAN single point with a search for lower states in our DFT code, 4 runs (320 atoms): 120 to 505 s each on 32 vCPUs (AMD EPYC, Intel Xeon).", "sketches of the reaction's routes from a model of springs: 6 s on 2 vCPUs (AMD EPYC).", "searches for saddles and their ends with a learned potential, and not DFT (320 atoms): 76 s on one shared H100.", "r²SCAN single point in our DFT code, 4 runs (320 atoms): 173 to 280 s each on 16 vCPUs (Intel Xeon).", "r²SCAN relaxation of a reaction's end in our DFT code, 8 runs (320 atoms): 109 to 203 s each on 16 vCPUs (AMD EPYC, Intel Xeon).", "r²SCAN elastic band in our DFT code, 3 runs (320 atoms): 497 to 1,476 s each on 32 vCPUs (AMD EPYC, Intel Xeon).", "HSE06 relaxation in our DFT code (320 atoms): 226 s on 32 vCPUs (AMD EPYC).", "HSE06 single point with a search for lower states in our DFT code (320 atoms): 52 s on one H200.", "HSE06 relaxation of a reaction's end in our DFT code, 2 runs (320 atoms): 244 to 266 s each on 32 vCPUs (AMD EPYC).", "HSE06 elastic band in our DFT code (320 atoms): 134 s on one H100.", "HSE06 single point with a search for lower states in our DFT code, 3 runs (320 atoms): 53 to 59 s each on one H100.", "HISS single point with a search for lower states in our DFT code, 3 runs (320 atoms): 66 to 77 s each on one H100.", "HISS single point with a search for lower states in our DFT code (320 atoms): 78 s on one H200.", "r²SCAN displacements of hydrogen in our DFT code, 3 runs (320 atoms): 426 to 1,072 s each on 16 vCPUs (Intel Xeon, Intel Xeon 6975P-C)."]}